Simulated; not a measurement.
{"formula": "ZnNiCoF6", "space_group": "P-31c", "property": "phonon spectrum", "method": {"name": "harmonic phonons by finite displacements in r²SCAN+U", "program": "The DFT code for the forces and phonopy 4.13 for the interpolation, with our own scripts for the force constants and sums", "known_error": "In our tests of r²SCAN on magnetic insulators, mostly with a U, the highest optical frequency at Γ, without any longitudinal shift, was typically 1% from the measured one and at worst 35% (17 crystals), and the entropy, which lacks the spins' part, up to 22% too low (4)."}, "notes": ["The force constants are from frozen waves at 4 distinct wavevectors, on a superlattice that is at least 10 Å across.", "The LO–TO splitting is from Born charges and ε∞ found by perturbation theory with PBEsol+U, on the crystal as relaxed in PBEsol+U, with a U of 3.32 eV on Co and 6.2 eV on Ni, so the longitudinal modes and the highest frequency are less sure than the rest.", "The optical frequencies at Γ are without the shift of the longitudinal modes.", "The sums over the modes are given whether or not the crystal survives to each temperature, and leave out anharmonicity, thermal expansion and the spins' part.", "The forces are those of its calculated ferrimagnetic order at 0 K.", "An instability between the calculated wavevectors could be missed, as could a weak one to a uniform strain.", "The Debye temperature is that of a Debye spectrum with the same mean frequency, and can lie far from the usual one, which rests on the sound waves.", "The dispersion's lines are in the reciprocal axes of the conventional cell, and run from Γ up to the wave that doubles the primitive cell. A point with * is interpolated, which is least sure for the lowest branches, and can make a real mode imaginary. At ζ = 0 the longitudinal modes have their shift for that direction.", "The remaining notes are on the crystal's structure and ground state.", "In our tests on five chlorides and bromides, the gap in r²SCAN with a U was up to 1.5 eV too narrow. We have tested no fluoride, whose gap may be several eV too narrow.", "r²SCAN+U can choose the wrong magnetic order, or give one to a crystal that really has none."], "structure": {"cell": {"a": 5.154, "c": 8.751}, "sites": [["Zn", "2c", "1/3", "2/3", 0.25], ["Ni", "2b", 0, 0, 0], ["Co", "2d", "2/3", "1/3", 0.25], ["F", "12i", -0.0026, 0.3284, 0.6273]], "relaxed_in": "r²SCAN+U (U = 2.4 eV on Ni and 2.3 eV on Co)", "starting_structure": "a calculated one from the Alexandria database"}, "values": {"has_imaginary_modes": false, "highest_frequency_cm-1": 509, "optical_frequencies_at_gamma_cm-1": [82, 113, 113, 115, 136, 136, 144, 170, 181, 181, 183, 183, 206, 215, 215, 227, 227, 248, 248, 250, 250, 251, 251, 253, 265, 265, 293, 294, 294, 306, 306, 310, 310, 330, 339, 339, 354, 372, 373, 373, 380, 380, 390, 404, 404, 414, 440, 440, 492, 497, 500], "highest_longitudinal_frequency_at_gamma_cm-1": 506, "frequencies_at_zone_boundary_cm-1": {"A": [65, 65, 65, 65, 91, 91, 101, 101, 166, 166, 166, 166, 202, 202, 202, 202, 216, 216, 229, 229, 229, 229, 244, 244, 258, 258, 258, 258, 288, 288, 299, 299, 299, 299, 326, 326, 326, 326, 339, 339, 371, 371, 371, 371, 404, 404, 428, 428, 428, 428, 495, 495, 502, 502], "M": [81, 91, 104, 109, 111, 119, 124, 126, 140, 141, 151, 168, 174, 178, 180, 187, 188, 194, 201, 223, 223, 226, 237, 243, 253, 263, 275, 276, 280, 287, 295, 302, 305, 312, 327, 347, 347, 350, 352, 362, 362, 363, 380, 387, 389, 399, 404, 425, 439, 454, 460, 482, 484, 504], "L": [94, 94, 101, 101, 108, 108, 135, 135, 140, 140, 151, 151, 169, 169, 176, 176, 203, 203, 206, 206, 230, 230, 246, 246, 272, 272, 276, 276, 283, 283, 291, 291, 295, 295, 339, 339, 345, 345, 361, 361, 366, 366, 380, 380, 397, 397, 413, 413, 451, 451, 470, 470, 492, 492]}, "dispersion_cm-1": {"(ζ, 0, 0)": {"ζ = 0": [0, 0, 0, 82, 113, 113, 115, 136, 136, 144, 170, 181, 182, 183, 183, 206, 215, 225, 227, 227, 248, 250, 250, 251, 251, 253, 258, 265, 265, 293, 294, 294, 306, 306, 310, 310, 330, 339, 347, 354, 372, 373, 373, 380, 390, 405, 405, 414, 440, 440, 492, 497, 500, 506], "ζ = 1/4*": [56, 62, 95, 100, 106, 108, 109, 125, 142, 156, 166, 168, 171, 177, 186, 196, 198, 214, 216, 218, 232, 238, 243, 244, 246, 267, 271, 283, 284, 289, 289, 291, 297, 305, 317, 329, 335, 347, 354, 360, 361, 376, 377, 382, 387, 402, 418, 423, 426, 445, 478, 490, 492, 505], "ζ = 1/2": [81, 91, 104, 109, 111, 119, 124, 126, 140, 141, 151, 168, 174, 178, 180, 187, 188, 194, 201, 223, 223, 226, 237, 243, 253, 263, 275, 276, 280, 287, 295, 302, 305, 312, 327, 347, 347, 350, 352, 362, 362, 363, 380, 387, 389, 399, 404, 425, 439, 454, 460, 482, 484, 504]}, "(ζ, ζ, 0)": {"ζ = 0": [0, 0, 0, 82, 113, 113, 115, 136, 136, 144, 170, 181, 182, 183, 183, 206, 215, 225, 227, 227, 248, 250, 250, 251, 251, 253, 258, 265, 265, 293, 294, 294, 306, 306, 310, 310, 330, 339, 347, 354, 372, 373, 373, 380, 390, 405, 405, 414, 440, 440, 492, 497, 500, 506], "ζ = 1/3*": [96, 96, 97, 101, 107, 107, 126, 126, 140, 153, 153, 164, 175, 179, 179, 184, 184, 200, 202, 202, 215, 215, 253, 256, 270, 273, 276, 276, 276, 279, 279, 306, 306, 308, 329, 329, 349, 359, 362, 362, 366, 366, 384, 385, 389, 389, 411, 411, 456, 456, 466, 466, 481, 504], "ζ = 1/2": [81, 91, 104, 109, 111, 119, 124, 126, 140, 141, 151, 168, 174, 178, 180, 187, 188, 194, 201, 223, 223, 226, 237, 243, 253, 263, 275, 276, 280, 287, 295, 302, 305, 312, 327, 347, 347, 350, 352, 362, 362, 363, 380, 387, 389, 399, 404, 425, 439, 454, 460, 482, 484, 504]}, "(0, 0, ζ)": {"ζ = 0": [0, 0, 0, 82, 113, 113, 115, 136, 136, 144, 181, 181, 183, 183, 199, 206, 215, 215, 227, 227, 248, 248, 250, 250, 251, 251, 254, 265, 265, 293, 294, 294, 306, 306, 310, 310, 330, 339, 339, 354, 373, 373, 380, 380, 390, 405, 405, 414, 440, 440, 492, 497, 497, 500], "ζ = 1/4*": [33, 33, 48, 88, 95, 95, 111, 127, 150, 150, 178, 178, 188, 188, 204, 212, 212, 214, 226, 226, 238, 238, 250, 251, 253, 253, 258, 258, 278, 292, 295, 295, 304, 304, 315, 315, 332, 336, 336, 349, 372, 372, 374, 374, 395, 411, 414, 414, 437, 437, 493, 496, 499, 501], "ζ = 1/2": [65, 65, 65, 65, 91, 91, 101, 101, 166, 166, 166, 166, 202, 202, 202, 202, 216, 216, 229, 229, 229, 229, 244, 244, 258, 258, 258, 258, 288, 288, 299, 299, 299, 299, 326, 326, 326, 326, 339, 339, 371, 371, 371, 371, 404, 404, 428, 428, 428, 428, 495, 495, 502, 502]}}, "density_of_states": {"bin_width_cm-1": 40, "percent_of_modes": [0, 2, 10, 9, 11, 9, 12, 11, 9, 11, 7, 5, 5]}, "mean_frequency_cm-1": 273, "mean_frequency_by_element_cm-1": {"Zn": 192, "Ni": 223, "Co": 221, "F": 304}, "debye_temperature_of_the_mean_frequency_K": 525, "widest_gap_cm-1": 0, "zero_point_energy_meV_per_atom": 50.9, "vibrational_free_energy_meV_per_atom": {"50 K": 51, "100 K": 49, "200 K": 38, "298 K": 19, "600 K": -80, "1000 K": -268}, "vibrational_entropy_J_per_K_mol_atoms": {"50 K": 1.2, "100 K": 5.3, "200 K": 14.9, "298 K": 22.8, "600 K": 38.8, "1000 K": 51.2}, "isochoric_heat_capacity_J_per_K_mol_atoms": {"50 K": 3.0, "100 K": 9.5, "200 K": 18.0, "298 K": 21.3, "600 K": 23.9, "1000 K": 24.6}, "isochoric_specific_heat_at_298_K_J_per_g_K": 0.644, "mean_on_site_force_constant_N_per_m": {"Zn": 183, "Ni": 201, "Co": 216, "F": 117}, "rms_displacement_along_one_axis_at_298_K_Å": {"Zn": 0.084, "Ni": 0.073, "Co": 0.082, "F": 0.095}, "rms_displacement_along_one_axis_at_0_K_Å": {"Zn": 0.042, "Ni": 0.04, "Co": 0.042, "F": 0.06}, "rms_displacement_by_axis_at_298_K_Å": {"Zn": {"c": 0.098, "perpendicular to c": 0.077}, "Ni": {"c": 0.073, "perpendicular to c": 0.074}, "Co": {"c": 0.096, "perpendicular to c": 0.074}, "F": {"c": 0.099, "perpendicular to c": 0.093}}}, "ground_state": {"method": "r²SCAN+U", "program": "dft", "energy_above_hull_meV_per_atom": 36, "magnetic_order": "ferrimagnetic"}, "notes_on_the_results": {"notes": ["The zone's boundary is listed only where a wave doubles the cell. The softest mode there has 39% of its kinetic energy on F, 24% on Zn, 20% on Co and 18% on Ni, and moves the atoms mostly perpendicular to c.", "The spectrum has no gap wider than 6 cm⁻¹."]}, "run_times": {"this_property": ["r²SCAN+U single point (18 atoms, 96 k-points, spin-polarised): 14 s on 4 vCPUs (AMD EPYC).", "r²SCAN+U single point, 47 runs (spin-polarised): from 21 s (18 atoms, 96 k-points) to 66 s (36 atoms, 48 k-points) on 16 vCPUs (AMD EPYC), summing to 37 min.", "PBEsol+U single point, 5 runs (18 atoms, spin-polarised): from 8 s (48 k-points) to 27 s (320 k-points) on 4 vCPUs (AMD EPYC), summing to 61 s.", "PBEsol+U search for the lowest filling of the orbitals, 2 runs (18 atoms, 18 k-points, spin-polarised, light settings): 8 to 24 s each on 4 vCPUs (AMD EPYC).", "PBEsol+U relaxation (18 atoms, 48 k-points, spin-polarised, 5 steps): 20 s on 4 vCPUs (AMD EPYC).", "PBEsol+U single point with band energies, 2 runs (18 atoms, 320 k-points, spin-polarised): 10 s (bands at 3 k-points) and 11 s (bands at 51 k-points) on 16 vCPUs (AMD EPYC).", "PBEsol+U DFPT permittivity and Born charges with their ground state (18 atoms, 48 k-points, further k-points of its own for the field's response, spin-polarised): 54 s on 16 vCPUs (AMD EPYC).", "phonopy, phonon spectrum and thermal properties from given force constants (18 atoms): 6 s on 4 vCPUs (AMD EPYC).", "phonopy, phonon density of states from given force constants (18 atoms): 3 s on 4 vCPUs (AMD EPYC).", "phonopy, phonon dispersion from given force constants (18 atoms): 1 s on 4 vCPUs (AMD EPYC).", "Together these used 10 vCPU-hours."]}}